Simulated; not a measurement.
{"formula": "YbFeTeO6", "space_group": "P-31c", "property": "orbital make-up of the electronic states", "method": {"name": "r²SCAN+U (U = 2.5 eV on Fe), with Löwdin's projections of the states", "program": "our DFT code", "known_error": "In our tests on eleven compounds of Cr to Ni, VASP's U, which acts on other orbitals than our DFT code's, gave the d states 1 to 9 points more of the valence edge, in one made the lowest empty state another band's, and moved the d states' centre up by up to 0.4 eV and the anion's p down by up to 0.6 in the five where those were compared, while another choice of orbitals often changes a share by 10 to 60% of itself."}, "notes": ["Our DFT code projects the states on free atoms' orbitals, made orthogonal by Löwdin's method, and our own script averages over energy, so counts and shares are approximate.", "A shell's centre is the mean energy of the middle 80% of its filled states, over all its element's atoms, and its marks are the means around their 10% and 90% points. Its count includes its share of the bonds, so a formally empty shell has one too.", "What a shell has below the lowest energy that is counted, as in the 2s bands of N, O and F, is left out, so its count can be short.", "Energies are from the valence-band top, and states are counted down to −12 eV, or −17 for Te 5s. A shell may have gaps between its marks, so its centre is a mean and needn't be a level. Weight in a distant band can pull a mark far out, and the centre too.", "The U lowers the filled states of the shell that it acts on and raises the empty ones, so these figures depend on its size.", "The shares of the highest filled and the lowest empty state are means over any states that are degenerate with them. Those within 0.3 eV can differ, since a flatter band nearby can outweigh that state.", "The rest of the states lies in shells that aren't named, such as most elements' outer s, or in no orbital, as between the atoms. Most metals' empty p shells aren't projected on, so their neighbours' counts and shares take in part of that weight.", "The d shell of Yb is wide enough to take in part of the neighbours' states, so its weight in the filled states can be too high.", "These states are calculated without spin–orbit coupling, which would split Te 5p and Yb 4f.", "The remaining notes are on the crystal's structure and ground state.", "r²SCAN binds trivalent Yb too weakly, by about 0.6 eV for each Yb atom beyond its usual error, and divalent YbCl₂ by 0.4, in our tests against measurement. It also puts Yb's filled 4f levels too high, which narrows the gap of a compound of divalent Yb or closes it.", "Beside the open 4f shell of trivalent Ce, Eu or Yb, the gap in r²SCAN+U usually opens at the 4f levels, and was 4 to 8 times too narrow in our tests on five oxides.", "r²SCAN+U can choose the wrong magnetic order, or give one to a crystal that really has none."], "caution": "The crystal's structure or ground state is in some doubt; see the notes after the results.", "values": {"filled_shells": {"Yb 5d": {"electrons_per_atom": 1.1, "centre_eV": -3.46, "lower_mark_eV": -6.2, "upper_mark_eV": -1.4}, "Yb 4f": {"electrons_per_atom": 13.1, "centre_eV": -1.61, "lower_mark_eV": -2.7, "upper_mark_eV": -0.7}, "Fe 3d": {"electrons_per_atom": 5.6, "centre_eV": -5.74, "lower_mark_eV": -7.0, "upper_mark_eV": -1.9}, "Te 5s": {"electrons_per_atom": 0.7, "centre_eV": -9.6, "lower_mark_eV": -9.8, "upper_mark_eV": -8.8}, "Te 5p": {"electrons_per_atom": 1.2, "centre_eV": -5.63, "lower_mark_eV": -6.8, "upper_mark_eV": -4.1}, "O 2p": {"electrons_per_atom": 5.0, "centre_eV": -2.8, "lower_mark_eV": -5.9, "upper_mark_eV": -0.8}}, "shares_within_0.3_eV_of_the_valence_band_top_percent": {"O 2p": 67, "Yb 4f": 17, "Fe 3d": 12, "Yb 5d": 1, "the rest": 2}, "shares_within_0.3_eV_of_the_conduction_band_bottom_percent": {"Yb 4f": 90, "O 2p": 8, "Fe 3d": 1, "the rest": 1}, "shares_of_the_highest_filled_state_percent": {"O 2p": 69, "Yb 4f": 17, "Fe 3d": 13, "the rest": 2}, "shares_of_the_lowest_empty_state_percent": {"Yb 4f": 98, "O 2p": 1, "the rest": 1}, "other_spins_edge_below_the_valence_band_top_eV": 0.61, "other_spins_edge_above_the_conduction_band_bottom_eV": 1.9, "top_and_bottom_have_opposite_spins": false}, "structure": {"cell": {"a": 5.156, "c": 9.512}, "sites": [["Yb", "2b", 0, 0, 0], ["Fe", "2c", "1/3", "2/3", 0.25], ["Te", "2d", "2/3", "1/3", 0.25], ["O", "12i", 0.0141, 0.3656, 0.6375]], "relaxed_in": "r²SCAN+U (U = 2.5 eV on Fe)", "starting_structure": "a guess, made by putting other elements into another crystal's structure, and relaxing or resizing it with learned potentials"}, "ground_state": {"method": "r²SCAN+U", "program": "our DFT code", "energy_above_hull_meV_per_atom": 2, "magnetic_order": "ferrimagnetic"}, "notes_on_the_results": {"notes": ["The remaining notes are on the crystal's structure and ground state.", "The electrons with a U may settle in several states, and this is the lowest that a search found in this cell."]}, "run_times": {"this_property": ["Our DFT code, r²SCAN+U single point with density of states (18 atoms, 147 k-points, 1,014-point k-mesh for the density of states, spin-polarised): 77 s on 16 vCPUs (Intel Xeon)."]}}